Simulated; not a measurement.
{"formula": "K4Mg3VF12", "space_group": "Im-3m", "property": "magnetic ordering temperature, exchange couplings and magnons", "method": {"name": "r²SCAN+U (U = 1 eV on V) fit to collinear orders' energies, with a classical Monte Carlo", "program": "The DFT code and UppASD 6.0.2", "known_error": "On oxides and fluorides with a U it was mostly too low, and came within a quarter of the measured ordering temperature for 7 of 9 in our first test but only 1 of 11 in a second, where it gave 0.1 to 2 times the measured one, and it was far too high for a ferromagnetic iodide."}, "notes": ["These values belong to the calculated collinear order, which may well not be the real one, and another order would have others.", "The couplings are from the energies of collinear orders, with the relaxed crystal held. 4 runs were made, in cells of up to 40 atoms. The k-meshes have 18 to 27 points.", "The remaining notes are on the crystal's structure and ground state.", "In our tests on five chlorides and bromides, the gap in r²SCAN with a U was up to 1.5 eV too narrow. We have tested no fluoride, whose gap may be several eV too narrow.", "r²SCAN+U can choose the wrong magnetic order, or give one to a crystal that really has none."], "caution": "The crystal's structure or ground state is in some doubt; see the notes after the results.", "structure": {"cell": {"a": 8.038}, "sites": [["K", "8c", 0.25, 0.25, 0.25], ["Mg", "6b", 0, 0.5, 0.5], ["V", "2a", 0, 0, 0], ["F", "12d", 0.25, 0, 0.5], ["F", "12e", 0.2567, 0, 0]], "relaxed_in": "r²SCAN+U (U = 1 eV on V)", "starting_structure": "a calculated one from the Alexandria database"}, "values": {"curie_temperature_K": null}, "ground_state": {"method": "r²SCAN+U", "program": "dft", "energy_above_hull_meV_per_atom": 2, "magnetic_order": "ferromagnetic", "kind_of_order_is_decided_in_this_method": false}, "notes_on_the_results": {"notes": ["They are fitted to E = −Σ J e·e over pairs of unit vectors, so a positive J favours parallel spins. There are 2 couplings, out to 8.0 Å, which take in those of longer bonds. They have as many terms as there are energies, so nothing tests the fit. The spins are V 3.0 μB, by the orders' net moments.", "No coupling reaches 0.01 meV, so its spins are as good as free, and there are no values.", "The remaining notes are on the crystal's structure and ground state.", "The magnetic order is undecided, since the lowest states are too close to rank with confidence.", "The gap depends on the order: in r²SCAN+U and on the same k-points, another state, with opposed spins and no net moment, has a gap that is 0.08 eV wider."]}, "run_times": {"this_property": ["r²SCAN+U single point, 2 runs (40 atoms, 18 k-points, spin-polarised): 12 to 17 s each on 16 vCPUs (Intel Xeon).", "r²SCAN+U single point, 2 runs (40 atoms, 3×3×3 k-mesh, spin-polarised): 12 to 24 s each on 4 vCPUs.", "Together these used 10 vCPU-minutes."]}}